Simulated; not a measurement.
{"formula": "Ba3PdAg", "space_group": "Cmcm", "property": "Bader charges", "method": {"name": "r²SCAN, with Bader's analysis of the density", "program": "our DFT code", "known_error": "In our tests on over 100 crystals, our DFT code's and VASP's mean charges of an element differed by 0.01 e in the median, and by about 0.3 e at most, in perchlorates, where our DFT code's match a calculation with all the electrons."}, "notes": ["A Bader charge is not an oxidation state: in a salt it's usually smaller, and in an alloy it also counts how the atoms share the space.", "Our own script averages the atoms' charges, and gives any maximum of the density on a bond between two like atoms of a non-metal or metalloid to those atoms.", "Electrons between the atoms, as in an electride, count as an atom's unless the density has a maximum there."], "structure": {"cell": {"a": 4.639, "b": 15.142, "c": 11.553}, "sites": [["Ba", "4c", 0, 0.0827, 0.25], ["Ba", "8f", 0, 0.3645, 0.061], ["Pd", "4a", 0, 0, 0], ["Ag", "4c", 0, 0.7495, 0.25]], "relaxed_in": "r²SCAN", "starting_structure": "a calculated one from the Alexandria database"}, "values": {"mean_charges_e": {"Ba": 1.01, "Pd": -1.65, "Ag": -1.39}, "mean_basin_volumes_Å3": {"Ba": 36.6, "Pd": 42.8, "Ag": 50.1}}, "ground_state": {"method": "r²SCAN", "program": "our DFT code", "energy_above_hull_meV_per_atom": 34, "magnetic_order": "none"}, "run_times": {"this_property": ["Our DFT code, r²SCAN single point with Bader charges (10 atoms, 288 k-points): 18 s on 16 vCPUs (AMD EPYC)."]}}